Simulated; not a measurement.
{"formula": "Y2Co2In", "space_group": "C2/c", "property": "electric field gradients and quadrupole couplings", "method": {"name": "r²SCAN", "program": "dft", "known_error": "In our tests on 74 crystals, none a known magnet or with a U, 83 quadrupole couplings lay typically 10% from the measured ones, but small ones can be far off, and in four salts with nearly degenerate d orbitals Fe's Mössbauer splittings were mostly 1.6 to 3 times too large."}, "notes": ["The gradients are for atoms at rest. Vzz is the tensor's principal value of largest size. A coupling is the size of eQVzz/h, for the isotope's tabulated quadrupole moment Q (Stone, IAEA, INDC(NDS)-0833, 2021).", "Spin–orbit coupling is left out, which can move the gradients at and beside In. In our tests it moved some heavy elements' by next to nothing, and Bi's in Bi₂Se₃ by over half.", "The gradients are those of the magnetic state, whose order, uneven filling of the orbitals or slight distortion can give a site a gradient or an asymmetry that the structure's symmetry forbids. Where it makes a site's atoms differ, the largest is given. An NQR line leaves out the hyperfine field of that order, which would split it.", "The remaining notes are on the crystal's structure and ground state.", "r²SCAN puts the magnetic metals Cr, Fe and Co too low in energy beside many of their compounds, so one that has been made can seem unstable, most of all where that element is among its competing phases.", "r²SCAN can give a metal moments that are too large, or that the real one lacks, and can choose the wrong order."], "caution": "Some of these results are doubtful; see the notes after them.", "values": {"sites": {"Y": {"Vzz_1e21_V_per_m2": 4.48, "asymmetry": 0.81}, "Co": {"Vzz_1e21_V_per_m2": 1.54, "asymmetry": 0.4, "isotope": "59Co", "quadrupole_coupling_size_MHz": 15.6, "highest_NQR_line_MHz": 3.29}, "In": {"Vzz_1e21_V_per_m2": -5.34, "asymmetry": 0.51, "Vzz_axis": "at 64° to its shortest bond (to Co)", "isotope": "115In", "quadrupole_coupling_size_MHz": 99.6, "highest_NQR_line_MHz": 16.2}}}, "structure": {"cell": {"a": 9.768, "b": 5.518, "c": 7.812, "beta": 104.26}, "sites": [["Y", "8f", 0.1485, 0.1451, 0.1474], ["Co", "8f", 0.1522, 0.3454, 0.5017], ["In", "4e", 0, 0.6429, 0.25]], "relaxed_in": "r²SCAN", "starting_structure": "a guess, made by putting other elements into a known structure and scaling its cell"}, "ground_state": {"method": "r²SCAN", "program": "dft", "energy_above_hull_meV_per_atom": 104, "magnetic_order": "antiferromagnetic"}, "notes_on_the_results": {"notes": ["By Löwdin's projections, In's p orbital along the axis of Vzz holds 0.93 electrons, and the two across it 0.91 each on average. These counts move charge from anions to cations, so they compare only between sites with like neighbours, and to about 0.03 electron. In our tests an imbalance of under 0.2 electron followed the gradient poorly.", "At Y and Co, a coarser mesh of k-points may change the gradient by up to a quarter, or by 0.04 × 10²¹ V/m² where it is small.", "Where the asymmetry is near 1, Vzz's sign and axis say little.", "The remaining notes are on the crystal's structure and ground state.", "Another structure of this formula, one built by analogy with a form of Y₂Ni₂In, in space group Cmmm, lies 91 meV per atom below the crystal."]}, "run_times": {"this_property": ["r²SCAN single point with electric field gradients, 2 runs (10 atoms, spin-polarised): 5.8 min (1,008 k-points) and 8.2 min (1,920 k-points) on 16 vCPUs (Intel Xeon).", "r²SCAN single point (10 atoms, 450 k-points, spin-polarised): 3.2 min on 16 vCPUs (Intel Xeon).", "Together these used 4.6 vCPU-hours."]}}